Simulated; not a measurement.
{"material": "amorphous SiO₂/largely crystalline HfO₂ with an oxide layer of 50% Mg and 50% Nb, at 10.9×10¹⁴ cations/cm²", "family": "thinner and thicker dipole layers between amorphous silica and largely crystalline hafnia", "design": {"dopant": "Mg", "codopant": "Nb", "share": 50, "cations": 12}, "added_cations_1e14_per_cm2": {"Mg": 5.44, "Nb": 5.44}, "method": "Learned potentials made this structure. NEP89 quenched the two films, and PET-MAD relaxed them, and then, with every mass set to 25 u, melted the middle of the stack at 5000 K, held it at 3200 K for 4.5 ps, cooled it to 1400 K in 9 ps and then to 100 K, and relaxed it. r²SCAN at 500 eV (PAW, Γ point, dipole correction) then relaxed it for up to 12 steps, towards 0.12 eV/Å. Atoms tagged 0 stayed where the potentials put them, and those tagged 2 moved as one body. The undoped stacks' and crystalline oxides' values were calculated beforehand in the DFT code, with the same PAW files. A threshold shift is the vacuum step of a blank, which is the same stack with a layer of HfO₂, less this stack's. The blank's layer has as many cations as this one. What HSE06 adds to the blank is taken from a blank with eight. No cell was tested for whether bonds still join the silica to the hafnia.", "check_against_measurements": "At this dose the method failed its check. With La, Al and Y, mean shifts from the blank were 0.37 V off, where predicting no shift gives 0.29, though the three came out in the measured order. From the stack with no layer, which wasn't the check's zero, they were 0.20 V off. The measured values were interpolated or scaled from other doses, and the other elements and quantities are unchecked at this one. Measured with Mg alone, in other stacks: −0.2 V (Ritzenthaler et al., ICICDT 2015) and −0.5 V (Sato et al., VLSI Symposium 2008), both at unknown doses. No measured shift was compared for Nb.", "limits": "There is no silicon channel, gate metal or fixed charge, and the layer was put at the interface by hand. The potentials have no explicit long-range electrostatics. PET-MAD's energies favour large dipoles more than r²SCAN's do, so it probably exaggerates differences between layers. The slab's free faces can set its gap. The melt's height is fixed by an assumed volume for each oxide, which the added thickness mostly repeats.", "note": "This is one small glass. Its step scatters from glass to glass by 0.6 to 1.2 V, depending on the layer, so only the mean of many is a prediction. A state's shares are as the DFT code divides it among the atoms, and another division would give other shares.", "zero_of_the_shifts": "The blank only adds HfO₂ to HfO₂, which should shift nothing, yet its vacuum step lies 0.41 ± 0.05 V from that of the stack with no layer, for an unknown cause. So the zero of these shifts is unsure by about that much, and those from the blank were mostly more negative than the measured ones. This layer's mean shift is negative from the blank and positive from the stack with no layer, so the calculation doesn't show which way it moves a threshold.", "threshold_shift_of_all_cells_V": {"mean": -0.16, "standard_error": 0.075, "cells": 128, "mean_from_the_stack_with_no_layer": 0.25}, "r2SCAN": {"vacuum_step_hafnia_less_silica_eV": -2.073, "slab_gap_eV": 2.972, "highest_filled_state_shares": {"O": 0.95, "Si": 0.04, "Hf": 0.0, "Nb": 0.0, "Mg": 0.01}, "lowest_empty_state_shares": {"O": 0.31, "Si": 0.01, "Hf": 0.02, "Nb": 0.66, "Mg": 0.01}, "threshold_shift_V": 1.061, "largest_force_left_eV_per_angstrom": 0.063, "dopants": {"Mg": {"effective_coordination_number": 4.36, "oxygen_bond_angstrom": 2.042, "share_of_its_oxygens_on_Si": 0.57, "share_of_its_oxygens_on_Hf": 0.39}, "Nb": {"effective_coordination_number": 5.05, "oxygen_bond_angstrom": 1.959, "share_of_its_oxygens_on_Si": 0.31, "share_of_its_oxygens_on_Hf": 0.62}}, "Si_O_Si_bridges": 40, "oxygens_on_one_Si": 17, "O_O_bonds": 0}, "structure_from_the_learned_potentials": {"cell_angstrom": [10.5, 10.5, 30.0], "elements": "O O Si O O O O O O Si Si O Si Si Si O O O Si O O O Si O O O Si Si O O Si O O O Si O Si O O Si O O O O O Si O Si O Si Si O O Si Si Si O O O O O Si O O O O Si Si O O O O Hf O O Hf Hf O O Hf O O O Hf O O O O O O O O O Hf O O O Hf Hf O O Hf O Hf O O Hf O Hf O Hf O O O Hf O Hf Hf O O O O O Hf Hf O Hf Hf Hf Hf O O O O O O Hf O O O O Hf O O O O O Nb O O Nb O O Mg O Mg O Nb O Nb Mg O O O O O O O O Mg O Mg O Mg Nb O Nb", "tags": "011110111000001011111011111000010110111000100010011000110110111011010101211221211111222112112222112221111222212121111222221121121111112211222222111111111111111111111111111111111", "positions_angstrom": [[4.499, 5.243, 8.006], [2.049, 2.714, 9.66], [4.671, 4.276, 11.998], [8.626, 5.147, 16.872], [1.961, 7.962, 10.553], [5.368, 9.921, 7.836], [4.464, 5.674, 12.861], [6.565, 8.126, 12.807], [9.082, 8.848, 12.831], [0.792, 3.009, 8.656], [7.914, 2.068, 6.382], [8.447, 5.785, 8.515], [2.76, 0.124, 5.642], [0.438, 2.083, 5.872], [8.9, 6.043, 10.052], [2.792, 8.955, 5.228], [0.0, 6.288, 10.167], [7.536, 9.822, 10.96], [9.259, 10.084, 13.855], [8.527, 4.706, 10.846], [0.328, 0.029, 13.837], [0.823, 3.657, 5.487], [3.526, 8.414, 10.659], [6.053, 1.13, 9.82], [8.172, 7.291, 10.79], [8.15, 2.033, 11.132], [1.901, 2.928, 11.248], [3.788, 9.513, 8.029], [1.086, 4.467, 7.938], [6.609, 2.054, 5.377], [2.963, 7.455, 6.059], [4.462, 7.218, 9.978], [4.731, 3.863, 5.752], [5.944, 3.538, 12.656], [4.129, 5.686, 9.535], [4.02, 1.155, 5.223], [1.477, 6.45, 10.775], [0.798, 2.648, 14.279], [3.898, 8.72, 12.176], [8.201, 5.135, 7.058], [9.337, 1.757, 5.629], [6.716, 5.608, 6.489], [0.54, 3.791, 11.629], [8.079, 3.522, 7.086], [2.84, 0.066, 7.261], [6.01, 0.874, 8.252], [4.991, 4.663, 10.462], [5.057, 2.26, 5.91], [9.622, 5.495, 6.288], [9.309, 3.302, 11.134], [7.02, 0.861, 11.085], [3.342, 8.028, 7.536], [1.396, 0.926, 5.182], [5.08, 5.308, 6.477], [1.278, 1.275, 13.49], [8.432, 5.686, 15.344], [7.493, 1.018, 7.573], [1.514, 1.492, 11.932], [3.236, 3.459, 12.013], [1.676, 6.366, 6.076], [2.556, 5.494, 9.987], [0.019, 2.6, 15.767], [9.957, 2.931, 9.593], [4.261, 6.503, 5.678], [3.6, 9.667, 9.632], [9.138, 8.463, 17.575], [0.707, 5.04, 6.425], [7.818, 8.47, 11.843], [0.707, 1.94, 7.454], [9.017, 9.72, 15.431], [5.08, 1.998, 7.522], [6.136, 0.972, 12.452], [9.096, 4.625, 23.28], [5.612, 10.047, 21.107], [5.522, 7.255, 20.649], [3.845, 2.038, 24.385], [7.345, 2.039, 24.387], [0.013, 5.174, 19.001], [5.594, 5.987, 24.76], [10.383, 9.917, 16.978], [7.485, 10.0, 19.356], [3.242, 3.686, 16.944], [5.598, 4.755, 21.156], [5.706, 8.776, 19.112], [0.341, 8.761, 23.004], [9.097, 3.182, 24.809], [3.844, 8.76, 23.001], [4.327, 7.405, 18.19], [1.767, 9.293, 16.943], [3.848, 6.039, 22.801], [7.339, 4.594, 14.694], [0.694, 2.461, 19.353], [7.339, 8.759, 23.002], [9.089, 9.873, 23.287], [7.342, 6.04, 22.801], [9.09, 0.739, 24.759], [3.385, 2.155, 19.233], [2.409, 8.121, 18.572], [5.592, 9.877, 23.29], [7.349, 3.51, 22.993], [2.094, 3.18, 24.803], [7.333, 3.44, 16.653], [5.664, 2.026, 20.554], [3.876, 6.015, 20.736], [8.985, 2.131, 20.735], [0.345, 6.041, 22.8], [5.597, 4.627, 23.278], [5.593, 0.742, 24.766], [0.341, 7.284, 24.39], [2.422, 7.375, 20.456], [3.843, 7.285, 24.39], [9.072, 7.319, 20.939], [9.088, 8.428, 24.814], [2.052, 6.48, 17.45], [0.486, 6.263, 20.674], [9.962, 5.721, 14.839], [7.302, 6.076, 20.654], [0.343, 2.037, 24.383], [2.092, 5.985, 24.756], [3.847, 3.509, 22.991], [2.093, 0.738, 24.757], [0.34, 0.79, 22.8], [6.131, 2.202, 17.856], [7.312, 0.9, 20.745], [7.339, 7.284, 24.391], [4.808, 9.914, 14.975], [0.218, 0.903, 20.613], [2.092, 9.872, 23.285], [3.925, 0.691, 20.589], [3.997, 5.692, 17.059], [2.031, 0.095, 21.074], [7.437, 7.476, 19.106], [9.006, 3.418, 12.875], [4.458, 6.589, 15.246], [3.85, 0.79, 22.802], [2.092, 8.428, 24.812], [5.516, 3.602, 19.185], [6.484, 2.132, 15.202], [7.34, 0.79, 22.803], [0.345, 3.51, 22.989], [5.59, 8.431, 24.818], [2.096, 4.624, 23.278], [9.093, 5.987, 24.758], [5.595, 3.184, 24.804], [7.563, 7.043, 15.216], [3.823, 9.716, 19.208], [1.591, 6.186, 12.405], [9.45, 3.626, 19.443], [8.964, 2.625, 15.483], [0.383, 7.955, 19.35], [9.016, 8.642, 19.536], [2.453, 8.358, 14.583], [7.423, 4.408, 19.425], [7.566, 8.56, 16.369], [0.669, 1.26, 16.503], [6.096, 6.477, 13.99], [5.771, 4.703, 17.266], [7.382, 2.538, 13.538], [6.091, 9.47, 17.263], [2.301, 2.364, 17.665], [0.304, 5.534, 16.916], [9.174, 10.041, 21.17], [9.218, 4.833, 21.15], [2.694, 0.814, 14.122], [3.348, 0.956, 16.781], [3.969, 4.906, 19.09], [8.353, 0.842, 13.525], [8.746, 2.725, 18.042], [2.041, 4.978, 21.211], [0.375, 4.695, 13.447], [0.733, 3.624, 16.788], [5.336, 9.71, 12.99], [2.109, 5.376, 14.805], [5.562, 0.783, 16.576], [3.053, 9.988, 15.372], [10.223, 10.408, 18.9], [2.974, 6.603, 13.895]]}, "structure_after_r2SCAN": {"cell_angstrom": [10.5, 10.5, 30.0], "elements": "O O Si O O O O O O Si Si O Si Si Si O O O Si O O O Si O O O Si Si O O Si O O O Si O Si O O Si O O O O O Si O Si O Si Si O O Si Si Si O O O O O Si O O O O Si Si O O O O Hf O O Hf Hf O O Hf O O O Hf O O O O O O O O O Hf O O O Hf Hf O O Hf O Hf O O Hf O Hf O Hf O O O Hf O Hf Hf O O O O O Hf Hf O Hf Hf Hf Hf O O O O O O Hf O O O O Hf O O O O O Nb O O Nb O O Mg O Mg O Nb O Nb Mg O O O O O O O O Mg O Mg O Mg Nb O Nb", "tags": "011110111000001011111011111000010110111000100010011000110110111011010101211221211111222112112222112221111222212121111222221121121111112211222222111111111111111111111111111111111", "positions_angstrom": [[4.499, 5.243, 8.006], [2.092, 2.633, 9.58], [4.841, 4.069, 11.9], [8.788, 4.676, 16.844], [2.01, 7.841, 10.625], [5.368, 9.921, 7.836], [4.588, 5.47, 12.765], [6.676, 7.999, 12.791], [9.214, 8.6, 12.715], [0.792, 3.009, 8.656], [7.914, 2.068, 6.382], [8.447, 5.785, 8.515], [2.76, 0.124, 5.642], [0.438, 2.083, 5.872], [8.967, 5.918, 10.042], [2.792, 8.955, 5.228], [0.07, 6.155, 10.189], [7.603, 9.685, 10.902], [9.456, 9.812, 13.751], [8.628, 4.59, 10.878], [0.546, -0.332, 13.664], [0.823, 3.657, 5.487], [3.56, 8.355, 10.653], [6.09, 1.07, 9.833], [8.194, 7.151, 10.734], [8.223, 1.9, 11.15], [2.05, 2.718, 11.18], [3.788, 9.513, 8.029], [1.086, 4.467, 7.938], [6.609, 2.054, 5.377], [2.963, 7.455, 6.059], [4.507, 7.155, 9.994], [4.731, 3.863, 5.752], [6.104, 3.352, 12.592], [4.199, 5.622, 9.547], [4.02, 1.155, 5.223], [1.552, 6.315, 10.789], [1.038, 2.227, 14.206], [3.998, 8.719, 12.126], [8.201, 5.135, 7.058], [9.337, 1.757, 5.629], [6.716, 5.608, 6.489], [0.689, 3.544, 11.613], [8.079, 3.522, 7.086], [2.84, 0.066, 7.261], [6.01, 0.874, 8.252], [5.123, 4.57, 10.391], [5.057, 2.26, 5.91], [9.622, 5.495, 6.288], [9.407, 3.172, 11.141], [7.098, 0.724, 11.042], [3.342, 8.028, 7.536], [1.396, 0.926, 5.182], [5.08, 5.308, 6.477], [1.535, 0.9, 13.358], [8.589, 5.207, 15.313], [7.493, 1.018, 7.573], [1.766, 1.235, 11.82], [3.411, 3.248, 11.905], [1.676, 6.366, 6.076], [2.638, 5.383, 10.0], [0.292, 2.098, 15.697], [9.975, 2.859, 9.584], [4.261, 6.503, 5.678], [3.571, 9.609, 9.625], [9.413, 7.882, 17.405], [0.707, 5.04, 6.425], [7.899, 8.328, 11.779], [0.707, 1.94, 7.454], [9.233, 9.362, 15.316], [5.08, 1.998, 7.522], [6.276, 0.804, 12.448], [9.36, 3.943, 23.168], [5.882, 9.391, 20.989], [5.801, 6.605, 20.53], [4.108, 1.356, 24.273], [7.608, 1.357, 24.275], [0.256, 4.554, 18.928], [5.857, 5.305, 24.648], [10.618, 9.391, 16.874], [7.764, 9.376, 19.232], [3.513, 3.086, 16.816], [5.831, 4.099, 21.046], [5.98, 8.152, 18.991], [0.604, 8.079, 22.892], [9.361, 2.501, 24.697], [4.108, 8.079, 22.889], [4.583, 6.793, 18.114], [1.992, 8.762, 16.889], [4.112, 5.357, 22.69], [7.574, 4.03, 14.711], [0.962, 1.833, 19.313], [7.602, 8.078, 22.89], [9.352, 9.191, 23.175], [7.606, 5.359, 22.69], [9.353, 0.057, 24.648], [3.658, 1.566, 19.162], [2.664, 7.534, 18.459], [5.856, 9.195, 23.178], [7.612, 2.828, 22.882], [2.357, 2.498, 24.691], [7.593, 2.9, 16.624], [5.931, 1.369, 20.449], [4.134, 5.396, 20.625], [9.249, 1.458, 20.648], [0.608, 5.359, 22.688], [5.86, 3.945, 23.166], [5.857, 0.06, 24.654], [0.605, 6.602, 24.278], [2.665, 6.744, 20.344], [4.106, 6.603, 24.278], [9.337, 6.653, 20.811], [9.352, 7.747, 24.702], [2.294, 5.901, 17.36], [0.766, 5.638, 20.568], [10.131, 5.309, 14.85], [7.566, 5.43, 20.528], [0.606, 1.356, 24.272], [2.356, 5.303, 24.644], [4.11, 2.827, 22.88], [2.356, 0.056, 24.645], [0.604, 0.108, 22.688], [6.4, 1.6, 17.781], [7.57, 0.25, 20.635], [7.603, 6.603, 24.279], [4.996, 9.464, 14.939], [0.482, 0.239, 20.519], [2.356, 9.19, 23.173], [4.189, 0.053, 20.475], [4.242, 5.11, 16.97], [2.296, -0.571, 20.954], [7.712, 6.846, 18.982], [9.186, 3.206, 12.86], [4.598, 6.11, 15.206], [4.114, 0.108, 22.691], [2.356, 7.746, 24.701], [5.722, 2.972, 19.106], [6.712, 1.662, 15.131], [7.604, 0.109, 22.691], [0.608, 2.828, 22.878], [5.853, 7.75, 24.707], [2.36, 3.942, 23.166], [9.356, 5.305, 24.646], [5.859, 2.503, 24.693], [7.702, 6.546, 15.096], [4.097, 9.106, 19.093], [1.695, 5.953, 12.403], [9.73, 2.971, 19.383], [9.242, 2.166, 15.443], [0.636, 7.327, 19.23], [9.282, 7.996, 19.399], [2.604, 7.909, 14.534], [7.667, 3.766, 19.322], [7.845, 8.101, 16.204], [0.948, 0.725, 16.374], [6.164, 6.358, 13.876], [5.99, 4.114, 17.213], [7.544, 2.27, 13.484], [6.35, 8.891, 17.16], [2.553, 1.82, 17.594], [0.47, 5.009, 16.871], [9.447, 9.356, 21.059], [9.46, 4.158, 21.06], [2.927, 0.394, 14.02], [3.567, 0.395, 16.74], [4.177, 4.285, 18.993], [8.574, 0.581, 13.414], [9.035, 2.121, 17.958], [2.302, 4.33, 21.104], [0.512, 4.308, 13.447], [0.991, 3.093, 16.757], [5.456, 9.573, 12.949], [2.25, 4.809, 14.693], [5.819, 0.232, 16.476], [3.23, 9.544, 15.274], [10.468, 9.803, 18.795], [3.061, 6.133, 13.878]]}, "run_times": ["melt and quench of 2 cells with the learned potential PET-MAD, 64 runs (177 atoms): 2,523 to 6,088 s each on 4 vCPUs (AMD EPYC, Intel Xeon).", "r²SCAN relaxation, 128 runs (177 atoms): 108 to 919 s each on 16 vCPUs (AMD EPYC, Intel Xeon).", "HSE06 single point, 4 runs (177 atoms): 481 to 632 s each on 16 vCPUs (AMD EPYC)."]}